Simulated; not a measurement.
{"formula": "KV5Se8", "space_group": "Cm", "property": "lattice thermal conductivity", "of": {"temperature_K": 300}, "method": {"name": "the phonons' Boltzmann equation with three-phonon, four-phonon and isotope scattering but none by spins, and wave-like tunnelling between branches, on forces from r²SCAN", "program": "The DFT code, phono3py 4.13 and FourPhonon 1.3, with our own scripts for the force constants", "known_error": "In our test of r²SCAN near 300 K on 44 crystals that are bonded in three dimensions, it lay typically 13% above single crystals' measured values and 50% above polycrystals', and one in ten was off by a factor of 2. None of those was a metal or a magnet, or held hydrogen."}, "notes": ["The crystal is taken as perfectly ordered, and any mixing of its elements on one kind of site, as in a solid solution, would usually lower the conductivity, and greatly if their masses differ widely.", "The conductivity is a mean over directions, for the perfect lattice as it is at 0 K, whether or not that survives to this temperature.", "The force constants were fitted to the forces in 142 randomly displaced supercells, without the long-range forces of Born charges, for which the crystal's gap in r²SCAN is too narrow.", "The forces are those of the ferromagnetic state that was calculated, at 0 K. Heat that the spins carry is left out, and so is their scattering of phonons. That scattering would lower the lattice's part, above all where the spins are disordered. In our test at 300 K, MnF₂, MnO and MnTe, and NiO and Fe₂O₃ with a U, came out at 0.7 to 1.4 times their measured conductivities, but Cr₂O₃ at 3.4 times.", "The strongest bonds set the cubic forces' share, which says little of a loosely held atom.", "The carriers' medians are weighted by the heat that each mode carries, and that of the free path needn't be the product of the other two. These medians follow whichever modes still carry the heat, so more scattering can raise them.", "The carriers' speed along a direction is only its part that way, and the figures that name no direction are of the mean.", "Branches are counted from the lowest at each wavevector.", "The phonons' mesh has 630 wavevectors, and a listed mode's share of the heat is that of all its equivalent wavevectors together. The modes nearest Γ also stand for the longer waves that the mesh misses, so their shares, and those of the lowest frequencies, depend on the mesh.", "Tunnelling between branches is in the conductivity, and is left out of the shares of the heat and of the medians.", "An element's sites are numbered in the order in which the structure lists them.", "The heat capacity and the diffusivity too are the vibrations' alone.", "Wavevectors q are in the reciprocal axes of the conventional cell.", "The remaining notes are on the crystal's structure and ground state.", "r²SCAN can choose the wrong magnetic order, or give one to a crystal that really has none."], "caution": "The crystal's structure or ground state is in some doubt; see the notes after the results.", "structure": {"cell": {"a": 18.821, "b": 3.675, "c": 8.963, "beta": 105.25}, "sites": [["K", "2a", 0, 0, 0], ["V", "2a", 0.1523, 0, 0.4875], ["V", "2a", 0.2192, 0, 0.8636], ["V", "2a", 0.5132, 0, 0.5004], ["V", "2a", 0.7951, 0, 0.1615], ["V", "2a", 0.8468, 0, 0.5268], ["Se", "2a", 0.0799, 0, 0.6773], ["Se", "2a", 0.2631, 0, 0.3493], ["Se", "2a", 0.3443, 0, 0.0199], ["Se", "2a", 0.4224, 0, 0.6832], ["Se", "2a", 0.5884, 0, 0.3127], ["Se", "2a", 0.6689, 0, 0.999], ["Se", "2a", 0.7409, 0, 0.6658], ["Se", "2a", 0.9305, 0, 0.3495]], "relaxed_in": "r²SCAN", "starting_structure": "a calculated one from the Materials Project"}, "values": {"conductivity_W_per_m_K": 1.7, "conductivity_by_axis_W_per_m_K": {"a": 1.2, "b": 2.8, "c": 1.1}, "principal_conductivities_W_per_m_K": [1.0, 1.4, 2.8], "isotopically_pure_conductivity_W_per_m_K": 1.8, "conductivity_in_100_nm_grains_W_per_m_K": 1.3, "conductivity_by_axis_within_one_100_nm_grain_W_per_m_K": {"a": 0.93, "b": 2.2, "c": 0.82}, "frequency_below_which_heat_is_carried_in_100_nm_grains_cm-1": {"50%": 50, "90%": 114}, "percent_of_heat_by_the_lowest_three_branches_in_100_nm_grains": 63, "lattice_thermal_diffusivity_mm2_per_s": 0.95, "isochoric_heat_capacity_MJ_per_m3_K": 1.83, "heat_carriers": {"median_free_path_nm": 25, "median_speed_km_per_s": 2.2, "median_lifetime_ps": 10, "percent_of_heat_capacity_that_carries_half_the_heat": 0.71}, "heat_carriers_along_the_best_direction": {"median_speed_km_per_s": 1.7, "median_lifetime_ps": 7.1, "percent_of_heat_capacity_that_carries_half_the_heat": 0.79}, "heat_carriers_along_the_worst_direction": {"median_speed_km_per_s": 1.5, "median_lifetime_ps": 13, "percent_of_heat_capacity_that_carries_half_the_heat": 0.25}, "frequency_below_which_heat_is_carried_cm-1": {"50%": 40, "90%": 101}, "percent_of_heat_by_frequency_cm-1": {"0 to 40": 51, "40 to 60": 16, "60 to 80": 11, "80 to 100": 11, "100 to 120": 4, "120 to 140": 2, "over 140": 4}, "percent_of_heat_by_branch": {"1": 20, "2": 25, "3": 26, "4": 4, "5": 3, "6": 3, "7 to 42": 18}, "modes_that_carry_the_most_heat": [{"branch": 3, "at": "q = (0, 1/15, 0)", "equivalent_wavevectors": 2, "frequency_cm-1": 30, "speed_km_per_s": 4.8, "lifetime_ps": 40, "percent_of_heat": 5.0}, {"branch": 3, "at": "q = (1/3, 1/15, −1/7)", "equivalent_wavevectors": 4, "frequency_cm-1": 38, "speed_km_per_s": 4.0, "lifetime_ps": 16, "percent_of_heat": 2.2}, {"branch": 3, "at": "q = (0, 1/15, 1/7)", "equivalent_wavevectors": 4, "frequency_cm-1": 37, "speed_km_per_s": 4.5, "lifetime_ps": 13, "percent_of_heat": 2.2}, {"branch": 3, "at": "q = (0, 0, 1/7)", "equivalent_wavevectors": 2, "frequency_cm-1": 23, "speed_km_per_s": 4.1, "lifetime_ps": 28, "percent_of_heat": 2.1}, {"branch": 2, "at": "q = (0, 1/15, 1/7)", "equivalent_wavevectors": 4, "frequency_cm-1": 21, "speed_km_per_s": 2.5, "lifetime_ps": 38, "percent_of_heat": 2.1}, {"branch": 3, "at": "q = (1/3, 1/15, 0)", "equivalent_wavevectors": 4, "frequency_cm-1": 40, "speed_km_per_s": 4.5, "lifetime_ps": 11, "percent_of_heat": 2.0}, {"branch": 3, "at": "q = (1/3, 0, 0)", "equivalent_wavevectors": 2, "frequency_cm-1": 26, "speed_km_per_s": 4.2, "lifetime_ps": 22, "percent_of_heat": 2.0}, {"branch": 2, "at": "q = (1/3, 1/15, 0)", "equivalent_wavevectors": 4, "frequency_cm-1": 22, "speed_km_per_s": 2.6, "lifetime_ps": 29, "percent_of_heat": 1.8}], "heat_capacity_weighted_anharmonic_linewidth_percent_of_frequency": 2.4, "cubic_forces_at_classical_thermal_displacements_percent_of_harmonic": 19, "four_phonon_percent_of_heat_carrying_phonons_scattering": 11, "tunnelling_percent_of_conductivity": 10}, "ground_state": {"method": "r²SCAN", "program": "dft", "energy_above_hull_meV_per_atom": 0, "magnetic_order": "ferromagnetic", "kind_of_order_is_decided_in_this_method": false}, "notes_on_the_results": {"notes": ["The direction of the lowest principal value lies 27° from c.", "The conductivity would be 15% higher without four-phonon scattering, and unchanged in the relaxation-time approximation.", "Our own correction for the longest sound waves, which phono3py's mesh samples poorly, gives 13% of the conductivity.", "The grains' walls are taken to scatter every phonon. The conductivity in grains includes 0.18 W/(m K) of tunnelling, which was calculated again with the walls' scattering added to the modes' widths. The values by axis within one grain include tunnelling.", "Tunnelling isn't calculated again for the mean values without four-phonon scattering and with one isotope of each element, but is held at 0.18 W/(m K).", "By the fitted force constants, the lowest optical mode at Γ is 62 cm⁻¹, moving the atoms mostly along a, with 46% of its kinetic energy on K, 38% on Se and 16% on V; and the lowest mode of the waves that double the cell, at q = (1, 0, 1/2), is 30 cm⁻¹, with 69% of its kinetic energy on Se (14% on Se3 and 14% on Se6) and 28% on V. Under 40 cm⁻¹ the fit can be off by tens of cm⁻¹, and can hide a weak instability. A mode can be low because its atoms are heavy, so these shares needn't show which atom is held most loosely.", "A separate calculation of its harmonic spectrum, by frozen waves, found no imaginary mode at its own wavevectors.", "The remaining notes are on the crystal's structure and ground state.", "The crystal's relaxation began in space group C2/m with 14 atoms in the primitive cell, and didn't keep that symmetry.", "The magnetic order is undecided, since an order that lay near or below parallel spins in rougher runs has no final run on this structure.", "Calculated moments can open a gap as narrow as this crystal's in one that is really a metal, as r²SCAN's do in TaSe₂, though a real gap may also be wider."]}, "run_times": {"this_property": ["Drawing of randomly displaced supercells: 2 s on 4 vCPUs (AMD EPYC).", "r²SCAN single point, 146 runs (spin-polarised): from 62 s (42 atoms, 21 k-points) to 13 min (70 atoms, 32 k-points) on 16 vCPUs, summing to 8.9 h.", "phono3py and FourPhonon, phonon Boltzmann transport with three-phonon scattering and randomly sampled four-phonon processes, after a fit of force constants to given forces (14 atoms, 630 three-phonon q-points): 9.7 min on 16 vCPUs (AMD EPYC).", "Together these used 145 vCPU-hours."]}}